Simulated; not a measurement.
{"formula": "Y6Sb3As2Te", "space_group": "C2/m", "property": "Mössbauer parameters", "of": {"nucleus": "121Sb"}, "method": {"name": "r²SCAN+rVV10", "program": "dft", "known_error": "In our tests its isomer shifts missed 16 measured ones by 0.5 mm/s on average, and its quadrupole couplings missed 83 measured ones of various elements, three of them Sb's, by 10% in the median."}, "notes": ["The parameters are for atoms at rest. Velocities are for the γ ray of 37.13 keV. The coupling is eQVzz, for the ground level's tabulated quadrupole moment Q of −543 mb (Stone, IAEA, INDC(NDS)-0833, 2021). A site's number counts its element's sites in the structure's order.", "The isomer shift is against InSb, from the density at the nucleus by a straight line that is fitted to the measured shifts of 16 sites. In our tests that line put InSb itself at +0.47 mm/s, and not at zero. How well it ranks similar crystals hasn't been tested.", "Spin–orbit coupling is left out, which can move the gradients at and beside Sb and Te. In our tests it moved some heavy elements' by next to nothing, and Bi's in Bi₂Se₃ by over half."], "caution": "Some of these results are doubtful; see the notes after them.", "values": {"sites": {"Sb1": {"isomer_shift_mm_per_s": 1.56, "quadrupole_coupling_mm_per_s": -1.6, "Vzz_1e21_V_per_m2": 3.66, "asymmetry": 0.46, "Vzz_axis": "towards a neighbouring Y"}, "Sb2": {"isomer_shift_mm_per_s": 1.55, "quadrupole_coupling_mm_per_s": 0.91, "Vzz_1e21_V_per_m2": -2.08, "asymmetry": 0.43, "Vzz_axis": "towards a neighbouring Y"}}, "mean_isomer_shift_mm_per_s": 1.55}, "structure": {"cell": {"a": 18.634, "b": 4.271, "c": 8.574, "beta": 103.21}, "sites": [["Y", "4i", 0.1712, 0, 0.0748], ["Y", "4i", 0.1718, 0, 0.5988], ["Y", "4i", 0.4931, 0, 0.2394], ["Sb", "2a", 0, 0, 0], ["Sb", "4i", 0.3375, 0, 0.6672], ["As", "4i", 0.3323, 0, 0.1659], ["Te", "2c", 0, 0, 0.5]], "relaxed_in": "r²SCAN+rVV10", "starting_structure": "a calculated one from the Alexandria database"}, "ground_state": {"method": "r²SCAN+rVV10", "program": "dft", "energy_above_hull_meV_per_atom": 25, "magnetic_order": "none"}, "notes_on_the_results": {"notes": ["At Sb1, a coarser mesh of k-points changes the quadrupole coupling by 0.08 mm/s.", "At Sb2, a coarser mesh of k-points changes the quadrupole coupling by 0.08 mm/s.", "By Löwdin's projections, Sb1's valence shell holds 1.50 s and 3.99 p electrons, of which the p orbital along the axis of Vzz holds 1.33 electrons, and the two across it 1.33 each on average; Sb2's valence shell holds 1.52 s and 4.02 p electrons, of which the p orbital along the axis of Vzz holds 1.34 electrons, and the two across it 1.34 each on average. These counts move charge from anions to cations, so they compare only between sites with like neighbours, and to about 0.03 electron. In our tests an imbalance of under 0.2 electron followed the gradient poorly. In a few test crystals an s electron was worth about −19 mm/s of shift, and a p electron +1."]}, "run_times": {"this_property": ["r²SCAN+rVV10 single point with electric field gradients, 2 runs (12 atoms): 19 s (288 k-points) and 32 s (648 k-points) on 16 vCPUs (AMD EPYC).", "r²SCAN+rVV10 single point (12 atoms, 288 k-points): 25 s on 16 vCPUs (AMD EPYC).", "Together these used 20 vCPU-minutes."]}}